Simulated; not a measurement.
{"formula": "Hg3ZnS4", "space_group": "P-43m", "property": "point defect", "of": {"defect": "Hg on Zn's site"}, "method": {"name": "HSE06 supercell at one k-point, with the atoms held where r²SCAN+rVV10 left them after a search in PBEsol, and corrected for its size", "program": "VASP 6.6.1, with our DFT code for the band gap and the permittivities, and pydefect 0.10.1 for the correction", "known_error": "This sort of defect wasn't checked systematically, but donors' levels deeper than 0.1 eV were 0.3 eV from measured ones on average, and anion vacancies' 0.5 eV."}, "notes": ["Charges from +2 to −2 were calculated, in a supercell of 48 atoms whose images lie 10.0 Å apart. There, at one mean-value k-point, away from Γ, VASP relaxed 16 defect structures with PBEsol, and then, with r²SCAN+rVV10, the best at each charge that the defect held. A relaxation stops, often at its first step in the second functional, once it is predicted to gain under 4 meV more in the first or 8 meV in the second, and that gain is counted. One that runs out of steps may have up to 50 meV left. The size correction (after Kumagai and Oba) uses a static permittivity of 18.5, from our DFT code's perturbation theory with r²SCAN. That functional gives this crystal a direct gap of only 0.44 eV, so the permittivity is a rough one, from a coarse k-mesh that avoids the points of high symmetry.", "An electron that might trap itself beside it wasn't sought. Only the nearest neighbours are listed, so longer bonds may be left out."], "caution": "The crystal's structure or ground state is in some doubt; see the notes after the results.", "structure": {"cell": {"a": 5.757}, "sites": [["Hg", "3c", 0, 0.5, 0.5], ["Zn", "1a", 0, 0, 0], ["S", "4e", 0.2343, 0.2343, 0.2343]], "relaxed_in": "r²SCAN+rVV10", "starting_structure": "a calculated one from the Alexandria database"}, "values": {"host_band_gap_eV": 1.04, "stable_charges": [0], "transition_levels": []}, "ground_state": {"method": "r²SCAN+rVV10", "program": "our DFT code", "energy_above_hull_meV_per_atom": 42, "magnetic_order": "none"}, "notes_on_the_results": {"notes": ["VASP then ran HSE06 on two of the defect's structures and on the perfect cell, with the atoms held. Those are the states that were stable in r²SCAN or might become so, and the hybrid hasn't tested any other charge. The valence-band top is the perfect cell's highest level, moved by r²SCAN's step from its k-point to the true top, and the gap of 1.0 eV is HSE06's by our DFT code. These values leave out spin–orbit coupling, which narrows the ground state's gap by 0.04 eV.", "The defect is neutral at every Fermi level, with no level found in the gap. No positive state was found to be stable in the gap (though the crossing (+2/0) lies only 0.03 eV inside the valence band). No negative state was found to be stable in the gap.", "Counting from the valence-band top, the study from r²SCAN+rVV10's energies, in the same gap, has no level in the gap.", "At a charge of 0, it has 4 S at 2.53 Å, where Zn had 4 S at 2.34 Å.", "The remaining notes are on the crystal's structure and ground state.", "In r²SCAN+rVV10, a gap as narrow as this crystal's is often half the real one, or less."]}, "run_times": {"this_property": ["Our DFT code, r²SCAN single point, 2 runs (8 atoms): 4 s (54 k-points) and 6 s (256 k-points) on 4 vCPUs (AMD EPYC).", "Our DFT code, r²SCAN single point with band energies, 3 runs (8 atoms): from 5 s (128 k-points, bands at 2 k-points) to 12 s (128 k-points, bands at 48 k-points) on 4 vCPUs (AMD EPYC), summing to 25 s.", "Our DFT code, HSE06 single point with band energies (8 atoms, 5×5×5 k-mesh, bands at 2 k-points): 45 s on 16 vCPUs (AMD EPYC).", "Our DFT code, r²SCAN DFPT permittivity and Born charges with their ground state (8 atoms, 54 k-points): 1.7 min on 4 vCPUs (AMD EPYC).", "Our DFT code, r²SCAN DFPT Γ-point phonons with their ground state (8 atoms, 54 k-points): 9.4 min on 4 vCPUs (AMD EPYC).", "pydefect, finite-size charge corrections, 16 runs: 2 to 3 s each on 4 vCPUs (AMD EPYC), summing to 37 s.", "Its runs, timed or not, include those on the perfect crystal, and the semilocal search for the defect's structures."]}}